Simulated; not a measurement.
{"formula": "Eu2V2O7", "space_group": "C2/m", "property": "electric field gradients and quadrupole couplings", "method": {"name": "r²SCAN", "program": "dft", "known_error": "In our tests on 74 crystals, none a known magnet or with a U, 83 quadrupole couplings lay typically 10% from the measured ones, but small ones can be far off, and in four salts with nearly degenerate d orbitals Fe's Mössbauer splittings were mostly 1.6 to 3 times too large."}, "notes": ["The gradients are for atoms at rest. Vzz is the tensor's principal value of largest size. A coupling is the size of eQVzz/h, for the isotope's tabulated quadrupole moment Q (Stone, IAEA, INDC(NDS)-0833, 2021). A site's number counts its element's sites in the structure's order.", "Spin–orbit coupling is left out, which can move the gradients at and beside Eu. In our tests it moved some heavy elements' by next to nothing, and Bi's in Bi₂Se₃ by over half.", "The gradients are those of the magnetic state, whose order, uneven filling of the orbitals or slight distortion can give a site a gradient or an asymmetry that the structure's symmetry forbids. Where it makes a site's atoms differ, the largest is given. An NQR line leaves out the hyperfine field of that order, which would split it.", "The remaining notes are on the crystal's structure and ground state.", "r²SCAN can make the volume of a compound of divalent Eu 5% too small.", "r²SCAN can choose the wrong magnetic order in a metal."], "caution": "Some of these results are doubtful; see the notes after them.", "values": {"sites": {"Eu": {"Vzz_1e21_V_per_m2": null}, "V": {"Vzz_1e21_V_per_m2": 2.68, "asymmetry": 0.18, "Vzz_axis": "towards a neighbouring O", "isotope": "51V", "quadrupole_coupling_size_MHz": 3.37, "highest_NQR_line_MHz": 0.719}, "O1": {"Vzz_1e21_V_per_m2": 3.81, "asymmetry": 0.24, "isotope": "17O", "quadrupole_coupling_size_MHz": 2.36, "highest_NQR_line_MHz": 0.7}, "O2": {"Vzz_1e21_V_per_m2": 1.81, "asymmetry": 0.26, "isotope": "17O", "quadrupole_coupling_size_MHz": 1.12, "highest_NQR_line_MHz": 0.331}, "O3": {"Vzz_1e21_V_per_m2": 1.6, "asymmetry": 0.92, "isotope": "17O", "quadrupole_coupling_size_MHz": 0.992, "highest_NQR_line_MHz": 0.266}}}, "structure": {"cell": {"a": 7.39, "b": 9.475, "c": 5.018, "beta": 101.68}, "sites": [["Eu", "4g", 0, 0.302, 0], ["V", "4i", 0.223, 0, 0.4146], ["O", "2c", 0, 0, 0.5], ["O", "4i", 0.3814, 0, 0.7152], ["O", "8j", 0.2415, 0.1487, 0.2254]], "relaxed_in": "r²SCAN", "starting_structure": "a calculated one from the Alexandria database"}, "ground_state": {"method": "r²SCAN", "program": "dft", "energy_above_hull_meV_per_atom": 35, "magnetic_order": "ferromagnetic"}, "notes_on_the_results": {"notes": ["In 10²¹ V/m², Vzz comes out as +13.6 (asymmetry 0.81) at Eu. That isn't given as a value, since the f shell isn't half full, and this calculation can't be relied on for which of its orbitals are filled.", "By Löwdin's projections, V's d orbitals hold 3.28 electrons, and dxy + dx²−y² − (dxz + dyz)/2 − dz² is +0.07, with z along the axis of Vzz. These counts move charge from anions to cations, so they compare only between sites with like neighbours, and to about 0.03 electron. A positive imbalance makes Vzz more positive, but uneven p orbitals, which aren't counted, often outweigh it.", "At O1, O2 and O3, a coarser mesh of k-points may change the gradient by up to a quarter, or by 0.04 × 10²¹ V/m² where it is small.", "Where the asymmetry is near 1, Vzz's sign and axis say little.", "The remaining notes are on the crystal's structure and ground state.", "The crystal lies 35 meV per atom above another structure of this formula, one built by analogy with a form of Ca₂V₂O₇, in space group P-1.", "r²SCAN puts europium's filled 4f states too high, which often closes a gap, and then makes its magnetic order unreliable. In that functional the crystal's electrons nearly fill whole bands, so the real one may well be a semiconductor."]}, "run_times": {"this_property": ["r²SCAN single point with electric field gradients, 2 runs (11 atoms, spin-polarised): 94 s (576 k-points) and 2.0 min (1,296 k-points) on 16 vCPUs.", "r²SCAN single point (11 atoms, 576 k-points, spin-polarised): 73 s on 16 vCPUs (Intel Xeon).", "Together these used 77 vCPU-minutes."]}}